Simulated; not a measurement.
{"material": "amorphous MgO on InGaAs₂", "family": "amorphous insulators on silicon, germanium and other cubic channels", "design": {"channel": "InGaAs2", "host": "Mg", "guest": null, "share": 0.5, "nitrogen": 0}, "what": "one periodic stack of amorphous MgO and InGaAs₂(001), with two interfaces", "formula": "Ga24In24Mg91As40O103", "method": "A stack is periodic, with two abrupt interfaces on InGaAs₂(001), and has no native oxide, interlayer, hydrogen or fixed charge. Both of the channel's faces end in Ga and In. The insulator has just enough extra anions to take the electrons of the faces' cut bonds. The channel is an unstrained, ordered cell of eight atoms, and not a random alloy. The insulator was melted and quenched between the faces by the learned potential PET-MAD, with every mass set to 25 u, under restraints that keep the channel whole, its back bonds free of anions, the anions apart and the film unpolarised. Then r²SCAN relaxed it for up to about eight steps at one k-point, with the channel's inner planes held, and lined up the two sides by the potentials at their atoms. The insulator's edges are medians over 6 cells of the glass alone, which PET-MAD quenched and r²SCAN relaxed. They are from PBE0 with 1/ε∞ of exact exchange, in one snapshot of PET-MAD's zero-point and 300 K vibrations. The channel's edges are HSE06's at r²SCAN's lattice, with the valence edge raised as spin–orbit coupling raises r²SCAN's. The code is our DFT code, but for the channel's lattice and spin–orbit shift and the glass's ε∞, which are VASP's.", "check_against_measurements": {"summary": "This method failed its check, against internal photoemission from one group on 12 channels and photoemission from seven groups on silicon. Between channels, a change in the insulator's conduction edge over the channel's valence edge was 0.68 eV off (root mean square), where 0.5 was allowed and predicting no change gives 0.70. A change of insulator was 0.69 eV off for electrons, against 0.64, and 0.87 for holes, against 0.92. Without silica, both were about twice as far off as predicting no change. Against internal photoemission, the conduction edges of insulators other than silica lay 0.5 eV too low on silicon, on average, and 0.5 eV too high on germanium. Barriers for holes were 0.7 eV too high on average, and Al₂O₃'s and HfO₂'s on silicon 0.9 to 2.3 eV too high. Nine of the alloy channels weren't compared, SiGe among them. The channel's gap, which the barrier for electrons subtracts, is unchecked, as are the density, the permittivity and the bonds.", "properties": {}}, "caveats": ["The potential feels no long-range field, and it sets where the ions near the interface end up, and so the interface's dipole. Melting eight pairs again in r²SCAN moved their mean barriers by up to 0.7 eV, and the standard errors leave that out.", "A stack has a gap if r²SCAN gives it over 0.3 eV at its one k-point. The others are averaged in, and the mean is unsound if they are the majority.", "By our own rule, a cell is partly crystallised if its cations' strongest Bragg peak is over half a perfect crystal's. Glassy ones have 0.15 to 0.4 of it, and some lie between.", "The hybrid's gaps of these glasses can miss those of real films by about 2 eV either way. Silica's is 9.9 eV against a measured 8.9 (Afanas'ev and Stesmans, 2000)."], "this_stack": {"electron_barrier_ev": 2.679, "hole_barrier_ev": 2.461, "r2scan_gap_at_one_k_point_ev": 1.369}, "mean_of_all_stacks": {"electron_barrier_ev": 2.218, "hole_barrier_ev": 2.922, "percent_with_a_gap": 100.0}, "partly_crystallised": false, "strongest_bragg_peak_of_the_cations": 0.381, "mean_atom_of_the_channel_faces": {"bonds_to_insulator_anions": 2.062, "bonds_to_insulator_cations": 0.562, "bonds_along_the_face": 0.0, "share_with_under_four_bonds": 0.0}, "largest_force_left_ev_angstrom": 0.051, "quench_ps": 14.7, "structure_from_learned_potential": {"lattice_angstrom": [[11.782, 0.0, 0.0], [0.0, 11.782, 0.0], [0.0, 0.0, 33.699]], "sites_fractional": [["Ga", 0.9776, 0.9911, 0.4336], ["In", 0.292, 0.2832, 0.4297], ["Ga", 0.0113, 0.471, 0.4475], ["In", 0.2954, 0.7852, 0.4453], ["Ga", 0.4951, 0.0076, 0.4325], ["In", 0.7065, 0.2117, 0.442], ["Ga", 0.5183, 0.4991, 0.4366], ["In", 0.7753, 0.7599, 0.4452], ["As", 0.1173, 0.3731, 0.3945], ["As", 0.3857, 0.1268, 0.3871], ["As", 0.1222, 0.8709, 0.3991], ["As", 0.394, 0.6343, 0.3977], ["As", 0.6206, 0.3672, 0.3917], ["As", 0.8761, 0.1333, 0.3942], ["As", 0.6255, 0.872, 0.3971], ["As", 0.8992, 0.6184, 0.4026], ["Ga", 0.9983, 0.249, 0.3494], ["In", 0.2426, 0.9954, 0.3494], ["Ga", 0.0054, 0.7469, 0.3531], ["In", 0.255, 0.5096, 0.3516], ["Ga", 0.5052, 0.2542, 0.3467], ["In", 0.75, 0.9998, 0.3499], ["Ga", 0.5053, 0.7533, 0.3509], ["In", 0.7565, 0.5033, 0.3524], ["As", 0.1151, 0.125, 0.3059], ["As", 0.385, 0.375, 0.3059], ["As", 0.1151, 0.625, 0.3059], ["As", 0.385, 0.875, 0.3059], ["As", 0.6151, 0.125, 0.3059], ["As", 0.885, 0.375, 0.3059], ["As", 0.6151, 0.625, 0.3059], ["As", 0.885, 0.875, 0.3059], ["Ga", 0.0, 0.0, 0.2622], ["In", 0.25, 0.25, 0.2622], ["Ga", 0.0, 0.5, 0.2622], ["In", 0.25, 0.75, 0.2622], ["Ga", 0.5, 0.0, 0.2622], ["In", 0.75, 0.25, 0.2622], ["Ga", 0.5, 0.5, 0.2622], ["In", 0.75, 0.75, 0.2622], ["As", 0.1151, 0.375, 0.2185], ["As", 0.385, 0.125, 0.2185], ["As", 0.1151, 0.875, 0.2185], ["As", 0.385, 0.625, 0.2185], ["As", 0.6151, 0.375, 0.2185], ["As", 0.885, 0.125, 0.2185], ["As", 0.6151, 0.875, 0.2185], ["As", 0.885, 0.625, 0.2185], ["Ga", 0.0, 0.25, 0.1748], ["In", 0.25, 0.0, 0.1748], ["Ga", 0.0, 0.75, 0.1748], ["In", 0.25, 0.5, 0.1748], ["Ga", 0.5, 0.25, 0.1748], ["In", 0.75, 0.0, 0.1748], ["Ga", 0.5, 0.75, 0.1748], ["In", 0.75, 0.5, 0.1748], ["As", 0.1151, 0.125, 0.1311], ["As", 0.385, 0.375, 0.1311], ["As", 0.1151, 0.625, 0.1311], ["As", 0.385, 0.875, 0.1311], ["As", 0.6151, 0.125, 0.1311], ["As", 0.885, 0.375, 0.1311], ["As", 0.6151, 0.625, 0.1311], ["As", 0.885, 0.875, 0.1311], ["Ga", 0.9977, 0.0059, 0.0877], ["In", 0.2506, 0.2485, 0.087], ["Ga", 0.9973, 0.5074, 0.0882], ["In", 0.2393, 0.7604, 0.0877], ["Ga", 0.5078, 0.9956, 0.0877], ["In", 0.7427, 0.2565, 0.0873], ["Ga", 0.5029, 0.5042, 0.0895], ["In", 0.7541, 0.7463, 0.0831], ["As", 0.1071, 0.3779, 0.0471], ["As", 0.4145, 0.1419, 0.0475], ["As", 0.1362, 0.9099, 0.0404], ["As", 0.3769, 0.6281, 0.0481], ["As", 0.6281, 0.4027, 0.0435], ["As", 0.8732, 0.1221, 0.0443], ["As", 0.6093, 0.8706, 0.0365], ["As", 0.9139, 0.6425, 0.0384], ["Ga", 0.9887, 0.2527, 0.0053], ["In", 0.3114, 0.0127, 0.9998], ["Ga", 0.0217, 0.8159, 0.9914], ["In", 0.2578, 0.4892, 0.0071], ["Ga", 0.4963, 0.2955, 0.0021], ["In", 0.7571, 0.9944, 0.9945], ["Ga", 0.4598, 0.7507, 0.9988], ["In", 0.7999, 0.4899, 0.9989], ["O", 0.4894, 0.4981, 0.8965], ["Mg", 0.522, 0.8405, 0.9276], ["Mg", 0.3488, 0.6613, 0.5437], ["Mg", 0.2798, 0.4189, 0.5056], ["O", 0.5133, 0.9553, 0.8861], ["O", 0.4931, 0.7434, 0.541], ["Mg", 0.1023, 0.6515, 0.5167], ["Mg", 0.8663, 0.5778, 0.8904], ["O", 0.1565, 0.0195, 0.5431], ["O", 0.9657, 0.2749, 0.7371], ["Mg", 0.6741, 0.1862, 0.5259], ["O", 0.8699, 0.9542, 0.5545], ["O", 0.5581, 0.1221, 0.463], ["Mg", 0.1929, 0.7855, 0.6335], ["O", 0.3419, 0.5754, 0.7475], ["O", 0.6775, 0.2357, 0.7455], ["O", 0.6017, 0.027, 0.6996], ["O", 0.881, 0.87, 0.9754], ["Mg", 0.3651, 0.4263, 0.7747], ["Mg", 0.744, 0.2651, 0.9389], ["O", 0.9024, 0.2427, 0.9019], ["Mg", 0.7884, 0.6234, 0.7386], ["Mg", 0.6154, 0.6519, 0.5188], ["Mg", 0.0295, 0.1357, 0.7168], ["O", 0.2956, 0.968, 0.728], ["O", 0.7726, 0.3613, 0.8111], ["O", 0.8737, 0.6309, 0.7913], ["O", 0.9714, 0.1672, 0.6066], ["O", 0.2746, 0.8991, 0.8069], ["Mg", 0.6318, 0.412, 0.7575], ["O", 0.7732, 0.5726, 0.9454], ["O", 0.9732, 0.5791, 0.5457], ["O", 0.029, 0.0356, 0.8969], ["Mg", 0.0992, 0.3977, 0.741], ["Mg", 0.2822, 0.071, 0.6818], ["Mg", 0.7047, 0.8996, 0.5895], ["O", 0.0219, 0.5102, 0.8923], ["Mg", 0.1739, 0.9896, 0.8418], ["O", 0.1375, 0.1569, 0.6745], ["O", 0.0396, 0.8113, 0.747], ["Mg", 0.0087, 0.3611, 0.9219], ["Mg", 0.0338, 0.2295, 0.79], ["O", 0.2537, 0.193, 0.6034], ["Mg", 0.3449, 0.8401, 0.6957], ["O", 0.4228, 0.2202, 0.8746], ["Mg", 0.3954, 0.9801, 0.7742], ["Mg", 0.5337, 0.1673, 0.7246], ["O", 0.2469, 0.9697, 0.8944], ["Mg", 0.9896, 0.825, 0.5979], ["O", 0.7897, 0.4539, 0.7309], ["O", 0.7762, 0.2996, 0.6595], ["Mg", 0.367, 0.5871, 0.9229], ["Mg", 0.0994, 0.2223, 0.5756], ["O", 0.6256, 0.9863, 0.5394], ["Mg", 0.0269, 0.0559, 0.6446], ["O", 0.2231, 0.7296, 0.6897], ["O", 0.0403, 0.0738, 0.475], ["Mg", 0.2509, 0.0234, 0.5947], ["O", 0.9201, 0.1675, 0.8253], ["Mg", 0.5188, 0.3295, 0.9075], ["Mg", 0.4277, 0.8346, 0.5934], ["O", 0.8618, 0.4861, 0.6182], ["O", 0.0395, 0.7994, 0.5393], ["O", 0.6517, 0.3191, 0.4889], ["Mg", 0.1553, 0.0865, 0.9278], ["Mg", 0.1675, 0.2989, 0.641], ["O", 0.8053, 0.9797, 0.8717], ["O", 0.4344, 0.6859, 0.8219], ["O", 0.2508, 0.3233, 0.7496], ["O", 0.8208, 0.9956, 0.7772], ["Mg", 0.7626, 0.0024, 0.6799], ["Mg", 0.2123, 0.858, 0.5427], ["O", 0.2283, 0.5397, 0.9508], ["O", 0.0985, 0.7887, 0.9434], ["O", 0.2956, 0.2445, 0.4903], ["Mg", 0.5153, 0.2189, 0.821], ["O", 0.57, 0.8424, 0.6251], ["O", 0.2804, 0.7597, 0.585], ["O", 0.8889, 0.3472, 0.9739], ["O", 0.041, 0.4016, 0.7977], ["Mg", 0.1293, 0.5007, 0.8318], ["O", 0.5288, 0.124, 0.6174], ["O", 0.1482, 0.654, 0.8079], ["O", 0.2461, 0.7346, 0.5022], ["O", 0.76, 0.8432, 0.7042], ["O", 0.8814, 0.6387, 0.6913], ["Mg", 0.1594, 0.9269, 0.7587], ["Mg", 0.6, 0.3663, 0.5683], ["O", 0.31, 0.1156, 0.9496], ["O", 0.5823, 0.279, 0.9587], ["O", 0.7493, 0.0321, 0.6242], ["Mg", 0.3673, 0.4783, 0.6094], ["Mg", 0.8087, 0.2934, 0.715], ["O", 0.3256, 0.5017, 0.5528], ["O", 0.2666, 0.6968, 0.8913], ["O", 0.5195, 0.4006, 0.8101], ["Mg", 0.2886, 0.5653, 0.6872], ["O", 0.3483, 0.941, 0.6461], ["Mg", 0.8074, 0.4923, 0.6722], ["Mg", 0.772, 0.1682, 0.786], ["Mg", 0.9001, 0.9041, 0.7335], ["O", 0.4073, 0.4081, 0.4617], ["O", 0.1548, 0.2762, 0.9044], ["O", 0.1075, 0.9293, 0.6203], ["Mg", 0.8851, 0.4537, 0.7836], ["Mg", 0.7638, 0.8216, 0.8778], ["Mg", 0.5172, 0.8268, 0.8312], ["Mg", 0.4977, 0.0838, 0.5638], ["Mg", 0.8024, 0.2583, 0.8549], ["O", 0.3837, 0.9637, 0.5588], ["O", 0.5071, 0.3788, 0.6174], ["Mg", 0.2419, 0.2682, 0.956], ["O", 0.4981, 0.3991, 0.7189], ["Mg", 0.915, 0.9991, 0.8255], ["O", 0.9031, 0.3977, 0.4807], ["Mg", 0.0403, 0.1892, 0.8684], ["Mg", 0.8798, 0.7248, 0.5409], ["O", 0.6747, 0.5166, 0.5496], ["O", 0.2836, 0.4062, 0.6576], ["O", 0.6377, 0.6052, 0.7665], ["O", 0.6812, 0.8093, 0.8305], ["O", 0.8127, 0.7514, 0.5985], ["Mg", 0.4819, 0.6614, 0.7582], ["O", 0.7992, 0.1299, 0.4933], ["Mg", 0.1247, 0.6254, 0.9175], ["O", 0.4123, 0.9108, 0.4653], ["Mg", 0.192, 0.6499, 0.7505], ["O", 0.4226, 0.1468, 0.7784], ["Mg", 0.7429, 0.5809, 0.5979], ["Mg", 0.8434, 0.0974, 0.582], ["O", 0.7383, 0.0896, 0.9419], ["O", 0.3797, 0.8677, 0.9684], ["Mg", 0.7358, 0.4563, 0.4953], ["Mg", 0.6061, 0.8804, 0.7273], ["Mg", 0.5393, 0.4712, 0.6657], ["Mg", 0.2745, 0.7399, 0.8325], ["Mg", 0.2556, 0.1733, 0.7752], ["O", 0.0335, 0.8827, 0.8346], ["O", 0.0639, 0.2615, 0.5222], ["O", 0.0968, 0.1902, 0.9738], ["O", 0.6264, 0.5675, 0.4679], ["O", 0.7463, 0.7571, 0.507], ["Mg", 0.6543, 0.0531, 0.8848], ["O", 0.0636, 0.3795, 0.5985], ["Mg", 0.0436, 0.6685, 0.688], ["Mg", 0.0089, 0.5454, 0.6033], ["Mg", 0.6231, 0.6067, 0.9153], ["Mg", 0.4886, 0.8963, 0.5175], ["Mg", 0.4129, 0.2366, 0.6265], ["Mg", 0.6576, 0.4296, 0.8454], ["Mg", 0.5167, 0.9928, 0.6505], ["Mg", 0.3527, 0.3275, 0.7029], ["O", 0.3578, 0.3528, 0.985], ["O", 0.4908, 0.7706, 0.7109], ["O", 0.1195, 0.5404, 0.7149], ["Mg", 0.7188, 0.6573, 0.8138], ["Mg", 0.5381, 0.7058, 0.6588], ["O", 0.6688, 0.5954, 0.6541], ["O", 0.422, 0.5911, 0.6499], ["Mg", 0.4794, 0.2651, 0.4892], ["O", 0.7473, 0.2452, 0.5762], ["Mg", 0.3864, 0.0656, 0.8977], ["Mg", 0.7695, 0.961, 0.5068], ["Mg", 0.6831, 0.9625, 0.8064], ["O", 0.7145, 0.5754, 0.8646], ["O", 0.6751, 0.3135, 0.8874], ["Mg", 0.879, 0.0754, 0.9119], ["Mg", 0.8846, 0.3199, 0.6127], ["O", 0.4036, 0.1833, 0.6845], ["Mg", 0.0081, 0.9597, 0.521], ["O", 0.5184, 0.2347, 0.5436], ["O", 0.8983, 0.7408, 0.8978], ["Mg", 0.0169, 0.4219, 0.5296], ["Mg", 0.1727, 0.1396, 0.5032], ["Mg", 0.2573, 0.8315, 0.9251], ["Mg", 0.6775, 0.1922, 0.6278], ["Mg", 0.9417, 0.2147, 0.4866], ["O", 0.1768, 0.1708, 0.8318], ["O", 0.2878, 0.4388, 0.8334], ["O", 0.6715, 0.782, 0.9233], ["O", 0.1086, 0.0871, 0.7643], ["O", 0.6599, 0.1249, 0.8304], ["O", 0.9273, 0.0246, 0.6927], ["Mg", 0.0101, 0.8634, 0.8931], ["Mg", 0.0056, 0.74, 0.7994], ["O", 0.8805, 0.9026, 0.4646], ["Mg", 0.4317, 0.5241, 0.842], ["O", 0.4859, 0.6802, 0.9504], ["Mg", 0.7871, 0.7345, 0.6592], ["Mg", 0.2705, 0.2888, 0.8599], ["O", 0.0525, 0.6916, 0.629], ["O", 0.1233, 0.4989, 0.4877], ["Mg", 0.8103, 0.7378, 0.9489], ["O", 0.5416, 0.9124, 0.7813]]}, "structure_after_r2scan": {"lattice_angstrom": [[11.782, 0.0, 0.0], [0.0, 11.782, 0.0], [0.0, 0.0, 33.699]], "sites_fractional": [["Ga", 0.9646, 0.9811, 0.4319], ["In", 0.2817, 0.2745, 0.4275], ["Ga", 0.9983, 0.4561, 0.4479], ["In", 0.2843, 0.7733, 0.4443], ["Ga", 0.4854, 0.997, 0.4309], ["In", 0.6986, 0.2019, 0.4415], ["Ga", 0.5097, 0.4863, 0.435], ["In", 0.7633, 0.7481, 0.4433], ["As", 0.1082, 0.3671, 0.3935], ["As", 0.3798, 0.1208, 0.3855], ["As", 0.1142, 0.8634, 0.3985], ["As", 0.3893, 0.6276, 0.3968], ["As", 0.6165, 0.359, 0.3907], ["As", 0.8703, 0.1296, 0.393], ["As", 0.6183, 0.8643, 0.396], ["As", 0.8943, 0.6109, 0.4021], ["Ga", 0.9936, 0.2437, 0.3489], ["In", 0.236, 0.9889, 0.3496], ["Ga", 0.0, 0.7416, 0.3531], ["In", 0.2493, 0.5043, 0.3521], ["Ga", 0.5002, 0.2489, 0.3465], ["In", 0.7445, 0.9944, 0.3501], ["Ga", 0.5, 0.7482, 0.3505], ["In", 0.7521, 0.4986, 0.3529], ["As", 0.1151, 0.125, 0.3059], ["As", 0.385, 0.375, 0.3059], ["As", 0.1151, 0.625, 0.3059], ["As", 0.385, 0.875, 0.3059], ["As", 0.6151, 0.125, 0.3059], ["As", 0.885, 0.375, 0.3059], ["As", 0.6151, 0.625, 0.3059], ["As", 0.885, 0.875, 0.3059], ["Ga", 0.0, 0.0, 0.2622], ["In", 0.25, 0.25, 0.2622], ["Ga", 0.0, 0.5, 0.2622], ["In", 0.25, 0.75, 0.2622], ["Ga", 0.5, 0.0, 0.2622], ["In", 0.75, 0.25, 0.2622], ["Ga", 0.5, 0.5, 0.2622], ["In", 0.75, 0.75, 0.2622], ["As", 0.1151, 0.375, 0.2185], ["As", 0.385, 0.125, 0.2185], ["As", 0.1151, 0.875, 0.2185], ["As", 0.385, 0.625, 0.2185], ["As", 0.6151, 0.375, 0.2185], ["As", 0.885, 0.125, 0.2185], ["As", 0.6151, 0.875, 0.2185], ["As", 0.885, 0.625, 0.2185], ["Ga", 0.0, 0.25, 0.1748], ["In", 0.25, 0.0, 0.1748], ["Ga", 0.0, 0.75, 0.1748], ["In", 0.25, 0.5, 0.1748], ["Ga", 0.5, 0.25, 0.1748], ["In", 0.75, 0.0, 0.1748], ["Ga", 0.5, 0.75, 0.1748], ["In", 0.75, 0.5, 0.1748], ["As", 0.1151, 0.125, 0.1311], ["As", 0.385, 0.375, 0.1311], ["As", 0.1151, 0.625, 0.1311], ["As", 0.385, 0.875, 0.1311], ["As", 0.6151, 0.125, 0.1311], ["As", 0.885, 0.375, 0.1311], ["As", 0.6151, 0.625, 0.1311], ["As", 0.885, 0.875, 0.1311], ["Ga", 0.9977, 0.004, 0.0868], ["In", 0.2511, 0.2467, 0.0871], ["Ga", 0.9975, 0.5065, 0.0877], ["In", 0.2387, 0.76, 0.0871], ["Ga", 0.5066, 0.9943, 0.0871], ["In", 0.7429, 0.2549, 0.087], ["Ga", 0.5033, 0.5025, 0.089], ["In", 0.751, 0.7472, 0.0827], ["As", 0.1021, 0.3703, 0.0477], ["As", 0.4091, 0.1359, 0.0465], ["As", 0.1286, 0.9025, 0.0386], ["As", 0.37, 0.6189, 0.0479], ["As", 0.6234, 0.3966, 0.0426], ["As", 0.867, 0.1144, 0.044], ["As", 0.6, 0.8625, 0.0359], ["As", 0.9075, 0.638, 0.0379], ["Ga", 0.9835, 0.2445, 0.0056], ["In", 0.3045, 0.0042, 0.9989], ["Ga", 0.0075, 0.8024, 0.9912], ["In", 0.2501, 0.48, 0.0063], ["Ga", 0.4878, 0.2885, 0.0013], ["In", 0.7478, 0.9848, 0.9943], ["Ga", 0.4477, 0.7382, 0.9973], ["In", 0.7942, 0.4818, 0.9979], ["O", 0.4723, 0.4825, 0.8951], ["Mg", 0.5077, 0.8305, 0.9272], ["Mg", 0.3298, 0.6465, 0.5423], ["Mg", 0.2626, 0.4034, 0.504], ["O", 0.497, 0.9446, 0.886], ["O", 0.4732, 0.7265, 0.5376], ["Mg", 0.0832, 0.6379, 0.5154], ["Mg", 0.8492, 0.5665, 0.8889], ["O", 0.1382, 0.0049, 0.5411], ["O", 0.9402, 0.2591, 0.7365], ["Mg", 0.6567, 0.1704, 0.5243], ["O", 0.8525, 0.9375, 0.553], ["O", 0.5489, 0.1125, 0.4599], ["Mg", 0.1655, 0.7684, 0.631], ["O", 0.3146, 0.5634, 0.7463], ["O", 0.6495, 0.2206, 0.7439], ["O", 0.5772, 0.008, 0.6981], ["O", 0.8685, 0.8592, 0.9741], ["Mg", 0.3376, 0.4145, 0.7735], ["Mg", 0.7302, 0.2535, 0.9377], ["O", 0.8878, 0.2333, 0.903], ["Mg", 0.7653, 0.6067, 0.7373], ["Mg", 0.5981, 0.6387, 0.5166], ["Mg", 0.0045, 0.1193, 0.7164], ["O", 0.2704, 0.9471, 0.7266], ["O", 0.7528, 0.3404, 0.8091], ["O", 0.8512, 0.614, 0.7899], ["O", 0.9491, 0.1516, 0.6049], ["O", 0.2516, 0.8826, 0.8064], ["Mg", 0.6036, 0.3972, 0.7548], ["O", 0.7606, 0.5603, 0.9442], ["O", 0.9504, 0.5645, 0.5426], ["O", 0.0123, 0.0229, 0.8993], ["Mg", 0.0755, 0.3808, 0.7401], ["Mg", 0.2566, 0.0532, 0.6816], ["Mg", 0.6782, 0.8818, 0.5889], ["O", 0.0057, 0.4985, 0.8906], ["Mg", 0.1549, 0.9743, 0.8422], ["O", 0.1124, 0.1403, 0.6734], ["O", 0.0157, 0.7965, 0.7472], ["Mg", 0.9964, 0.3518, 0.9221], ["Mg", 0.0107, 0.2132, 0.7897], ["O", 0.2296, 0.1781, 0.6018], ["Mg", 0.3173, 0.8204, 0.6939], ["O", 0.4042, 0.2068, 0.8734], ["Mg", 0.3708, 0.9605, 0.7729], ["Mg", 0.5085, 0.1455, 0.7242], ["O", 0.2292, 0.9562, 0.8947], ["Mg", 0.9646, 0.8146, 0.5952], ["O", 0.7631, 0.4372, 0.7292], ["O", 0.7526, 0.2828, 0.6581], ["Mg", 0.3509, 0.5732, 0.9216], ["Mg", 0.0773, 0.2058, 0.574], ["O", 0.6068, 0.9725, 0.5375], ["Mg", 0.0025, 0.0402, 0.6437], ["O", 0.1947, 0.7115, 0.6864], ["O", 0.0265, 0.0615, 0.4732], ["Mg", 0.2268, 0.0087, 0.5938], ["O", 0.9023, 0.1531, 0.8269], ["Mg", 0.5027, 0.3144, 0.9063], ["Mg", 0.3982, 0.8237, 0.594], ["O", 0.8346, 0.469, 0.616], ["O", 0.02, 0.7852, 0.5364], ["O", 0.6374, 0.3067, 0.4873], ["Mg", 0.1404, 0.0728, 0.9297], ["Mg", 0.1426, 0.2815, 0.64], ["O", 0.7851, 0.9707, 0.8717], ["O", 0.4126, 0.6675, 0.8206], ["O", 0.227, 0.3072, 0.7485], ["O", 0.7988, 0.9825, 0.7759], ["Mg", 0.7386, 0.9853, 0.6792], ["Mg", 0.193, 0.8441, 0.5404], ["O", 0.2123, 0.5231, 0.9497], ["O", 0.0822, 0.7733, 0.9431], ["O", 0.2818, 0.2312, 0.4872], ["Mg", 0.4908, 0.2014, 0.8187], ["O", 0.5435, 0.8274, 0.6231], ["O", 0.2559, 0.744, 0.5826], ["O", 0.8883, 0.3423, 0.9741], ["O", 0.0182, 0.3856, 0.797], ["Mg", 0.1056, 0.4854, 0.8314], ["O", 0.5049, 0.1077, 0.6161], ["O", 0.1238, 0.6387, 0.8075], ["O", 0.2282, 0.7208, 0.4997], ["O", 0.7368, 0.8259, 0.7028], ["O", 0.8571, 0.6195, 0.6892], ["Mg", 0.135, 0.9117, 0.7591], ["Mg", 0.578, 0.35, 0.5674], ["O", 0.2995, 0.105, 0.9486], ["O", 0.5721, 0.2746, 0.9576], ["O", 0.7267, 0.0135, 0.6231], ["Mg", 0.3421, 0.4613, 0.6078], ["Mg", 0.7826, 0.2763, 0.7139], ["O", 0.3058, 0.4868, 0.5509], ["O", 0.2497, 0.6835, 0.8908], ["O", 0.4976, 0.384, 0.8081], ["Mg", 0.2641, 0.5494, 0.686], ["O", 0.3228, 0.9242, 0.6438], ["Mg", 0.7813, 0.4739, 0.6705], ["Mg", 0.7431, 0.1605, 0.7865], ["Mg", 0.8767, 0.888, 0.7329], ["O", 0.3956, 0.3963, 0.4589], ["O", 0.1393, 0.2639, 0.9046], ["O", 0.083, 0.9152, 0.618], ["Mg", 0.8622, 0.4364, 0.7815], ["Mg", 0.744, 0.8128, 0.8769], ["Mg", 0.4968, 0.807, 0.8292], ["Mg", 0.4769, 0.0697, 0.5623], ["Mg", 0.7968, 0.2544, 0.8552], ["O", 0.3628, 0.9485, 0.5567], ["O", 0.4826, 0.3624, 0.6157], ["Mg", 0.2321, 0.2579, 0.9555], ["O", 0.4704, 0.3892, 0.7167], ["Mg", 0.8915, 0.9865, 0.8244], ["O", 0.8881, 0.3807, 0.4786], ["Mg", 0.0255, 0.1743, 0.8694], ["Mg", 0.8587, 0.7106, 0.539], ["O", 0.6533, 0.5018, 0.5476], ["O", 0.2594, 0.3882, 0.656], ["O", 0.614, 0.5913, 0.7653], ["O", 0.6612, 0.7946, 0.8296], ["O", 0.7864, 0.735, 0.5959], ["Mg", 0.4572, 0.6459, 0.7566], ["O", 0.7848, 0.1157, 0.4919], ["Mg", 0.1095, 0.6119, 0.9168], ["O", 0.4021, 0.8987, 0.4629], ["Mg", 0.1629, 0.6342, 0.7497], ["O", 0.398, 0.1273, 0.7763], ["Mg", 0.7169, 0.5665, 0.5965], ["Mg", 0.8214, 0.0785, 0.5814], ["O", 0.724, 0.0806, 0.9429], ["O", 0.3678, 0.856, 0.968], ["Mg", 0.7221, 0.4428, 0.4949], ["Mg", 0.5811, 0.86, 0.7252], ["Mg", 0.5124, 0.4566, 0.6639], ["Mg", 0.2529, 0.7224, 0.8314], ["Mg", 0.2325, 0.1582, 0.775], ["O", 0.0114, 0.8716, 0.8346], ["O", 0.0518, 0.2479, 0.5201], ["O", 0.0916, 0.1776, 0.9756], ["O", 0.6178, 0.5562, 0.4655], ["O", 0.7285, 0.7471, 0.5041], ["Mg", 0.6344, 0.0466, 0.882], ["O", 0.0391, 0.3664, 0.5944], ["Mg", 0.0191, 0.6492, 0.6851], ["Mg", 0.9798, 0.5312, 0.6011], ["Mg", 0.6075, 0.5921, 0.9144], ["Mg", 0.4705, 0.8806, 0.5168], ["Mg", 0.3884, 0.2202, 0.626], ["Mg", 0.6373, 0.4099, 0.8432], ["Mg", 0.4903, 0.9773, 0.6497], ["Mg", 0.3287, 0.3103, 0.7019], ["O", 0.3491, 0.3444, 0.9839], ["O", 0.4645, 0.7529, 0.7084], ["O", 0.0939, 0.5226, 0.7134], ["Mg", 0.6973, 0.6413, 0.813], ["Mg", 0.5123, 0.6897, 0.6566], ["O", 0.643, 0.5798, 0.6519], ["O", 0.3956, 0.5758, 0.6473], ["Mg", 0.4662, 0.252, 0.4868], ["O", 0.7257, 0.2273, 0.5752], ["Mg", 0.369, 0.052, 0.8965], ["Mg", 0.7521, 0.9449, 0.5054], ["Mg", 0.658, 0.9471, 0.8032], ["O", 0.6967, 0.5553, 0.8633], ["O", 0.6583, 0.2908, 0.885], ["Mg", 0.861, 0.0639, 0.9117], ["Mg", 0.8584, 0.303, 0.6109], ["O", 0.3789, 0.165, 0.6836], ["Mg", 0.9905, 0.9465, 0.5195], ["O", 0.5004, 0.2189, 0.5409], ["O", 0.8792, 0.7297, 0.8961], ["Mg", 0.0036, 0.4062, 0.5307], ["Mg", 0.1595, 0.1261, 0.5019], ["Mg", 0.2415, 0.818, 0.9251], ["Mg", 0.6545, 0.1738, 0.6271], ["Mg", 0.9277, 0.2008, 0.486], ["O", 0.1585, 0.155, 0.8316], ["O", 0.2657, 0.4244, 0.8323], ["O", 0.6549, 0.7676, 0.9225], ["O", 0.0862, 0.0728, 0.7635], ["O", 0.6299, 0.104, 0.8266], ["O", 0.9033, 0.0078, 0.6914], ["Mg", 0.9915, 0.8521, 0.8933], ["Mg", 0.9818, 0.7259, 0.7996], ["O", 0.8653, 0.8919, 0.4614], ["Mg", 0.4116, 0.5063, 0.8408], ["O", 0.4693, 0.6666, 0.949], ["Mg", 0.7637, 0.7173, 0.6579], ["Mg", 0.2516, 0.2747, 0.8593], ["O", 0.0239, 0.6772, 0.6258], ["O", 0.1088, 0.4844, 0.4874], ["Mg", 0.795, 0.727, 0.9478], ["O", 0.5169, 0.8907, 0.7789]]}, "definitions": "The barrier for holes is the channel's valence edge less the insulator's, and that for electrons is the insulator's conduction edge less the channel's. By our own rule, the glass's valence edge passes over one filled level for every 20 anions, which in oxides usually puts it 0.2 to 0.7 eV under the highest, and with nitrogen can put it further. Its conduction edge passes over up to as many empty levels that are spread over fewer than ten atoms.", "run_times": ["r²SCAN and HSE06 on the channel's crystal in our DFT code (8 atoms): 279 s on 16 vCPUs (AMD EPYC).", "melt, quench and vibrations of the glass with PET-MAD, 6 runs (132 atoms): 2,167 to 2,276 s each on 4 vCPUs (AMD EPYC).", "r²SCAN relaxation of the glass in our DFT code, 6 runs (132 atoms): 111 to 925 s each on 16 vCPUs (AMD EPYC, Intel Xeon).", "levels of the glass in our DFT code, once with HSE06 and twice with dielectric-dependent PBE0, 6 runs (132 atoms): 323 to 548 s each on 16 vCPUs (AMD EPYC).", "melt and quench of the insulator on the channel with PET-MAD, 10 runs (282 atoms): 1,409 to 3,086 s each on 16 vCPUs (AMD EPYC).", "r²SCAN relaxation of the stack in our DFT code, 10 runs (282 atoms): 256 to 547 s each on 16 vCPUs (AMD EPYC, Intel Xeon)."]}